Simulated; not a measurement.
{"formula": "MgSiAs2", "space_group": "I-42d", "property": "point defect", "of": {"defect": "Al on Si's site"}, "method": {"name": "HSE06 supercell at one k-point, with the atoms held where r²SCAN left them after a search in PBEsol, and corrected for its size", "program": "VASP 6.6.1, with our DFT code for the band gap and the permittivities, and pydefect 0.10.1 for the correction", "known_error": "Only two deep acceptors' levels were checked, which were 0.06 and 0.13 eV deeper than measured; it binds localised holes less deeply than our study in r²SCAN, by up to 2 eV in the widest gaps."}, "notes": ["Charges from +1 to −1 were calculated, in a supercell of 48 atoms whose images lie 10.8 Å apart. There, at one k-point, VASP relaxed six defect structures with PBEsol, and then, with r²SCAN, the best at each charge that the defect held. A relaxation stops, often at its first step in the second functional, once it is predicted to gain under 4 meV more in the first or 8 meV in the second, and that gain is counted. One that runs out of steps may have up to 50 meV left. The size correction (after Kumagai and Oba) uses a static permittivity of 10.7 to 11.0 by axis.", "Only the nearest neighbours are listed, so longer bonds may be left out.", "The remaining notes are on the crystal's structure and ground state.", "The gap in r²SCAN is typically 20 to 30% too narrow, by our tests."], "values": {"host_band_gap_eV": 1.81, "stable_charges": [0, -1], "further_charges_may_be_stable": true, "transition_levels": [{"charges": "0/-1", "above_valence_band_eV": 0.12, "below_conduction_band_eV": 1.69}]}, "structure": {"cell": {"a": 5.917, "c": 10.686}, "sites": [["Mg", "4a", 0, 0, 0], ["Si", "4b", 0, 0, 0.5], ["As", "8d", 0.2865, 0.25, 0.125]], "relaxed_in": "r²SCAN", "starting_structure": "a calculated one from the Materials Project"}, "ground_state": {"method": "r²SCAN", "program": "our DFT code", "energy_above_hull_meV_per_atom": 0, "magnetic_order": "none"}, "notes_on_the_results": {"notes": ["VASP then ran HSE06 on three of the defect's structures and on the perfect cell, with the atoms held. Those are the states that were stable in r²SCAN or might become so, and the hybrid hasn't tested any other charge. The valence-band top is the perfect cell's highest level, moved by r²SCAN's step from its k-point to the true top, and the gap of 1.8 eV is HSE06's by our DFT code.", "As the Fermi level rises through the gap, the defect's charge goes from 0 to −1. (0/−1) lies 0.12 eV above the valence-band top and 1.69 eV below the conduction-band bottom. No positive state was found to be stable in the gap (but no starting structure put a second hole into the first one's distortion).", "Counting from the valence-band top, the study from r²SCAN's energies, in the same gap, has (0/−1) at 0.13 eV.", "At a charge of −1, it has 4 As at 2.43 Å, where Si had 4 As at 2.36 Å. At a charge of 0, with one unpaired electron and 72% of the atoms' spin on eight As, it has 4 As at 2.42 to 2.47 Å, where Si had 4 As at 2.36 Å."]}, "run_times": {"this_property": ["Our DFT code, r²SCAN single point (8 atoms, 75 k-points): 7 s on 4 vCPUs (Intel Xeon).", "Our DFT code, HSE06 single point with band energies (8 atoms, 75 k-points, bands at 3 k-points): 53 s on 16 vCPUs (Intel Xeon).", "Our DFT code, r²SCAN single point with band energies (8 atoms, 5×5×5 k-mesh, bands at 4 k-points): 11 s on 4 vCPUs (Intel Xeon).", "Our DFT code, r²SCAN DFPT Γ-point phonons, permittivity and Born charges with their ground state (8 atoms, 75 k-points, 144-point k-mesh for the field's response in a reduced basis): 3.8 min on 16 vCPUs (Intel Xeon).", "pydefect, finite-size charge corrections, 10 runs: 2 to 4 s each on 4 vCPUs, summing to 27 s.", "Its runs, timed or not, include those on the perfect crystal, and the semilocal search for the defect's structures."]}}